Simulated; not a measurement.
{"material": "Ga0.75Sc0.25N with B on 16.7% of the cation sites, stress-free", "series": ["Wurtzites with 8 B on cation sites, in a cell of 48 formula units, stress-free: the host changes", "Ga0.75Sc0.25N with n B on cation sites, in a cell of 48 formula units, stress-free: the number n changes", "Ga0.75Sc0.25N with 8 X on cation sites, in a cell of 48 formula units, stress-free: the element X changes"], "method": "Plane-wave PAW DFT in our DFT code, with static nuclei, in a neutral periodic cell of 48 formula units, Ga28Sc12B8N48. Structures were searched with the learned potential PET-MAD, which also proposed the steps, and relaxed on r²SCAN+rVV10's forces at the k-point (¼, ¼, ¼). Values in r²SCAN, PBEsol and LDA are each relaxed again in that functional, on its own lattice, and HSE06's are single points on the r²SCAN+rVV10 structures. Energies, gaps and charges are taken on four k-points that include Γ, after a search for lower electronic states, which also tries spin in the main method, and in the others if the gap is narrow. A gap is between the last filled and the first empty level there, a defect's included. The smooth cutoff is centred at 570 eV, or 510 eV in HSE06. The cell's size and c/a are free, and it keeps its hexagonal shape. The cations are in one fixed quasi-random arrangement. Coordinations are Hoppe's effective ones, with their weighted bond lengths. The dopants' and vacancies' sites aren't searched again in the reversed state, so it can differ in energy. Uniform reversal is a climbing elastic band on which the columns of atoms along c are held in step. The atoms are otherwise free. A barrier is its top over the starting state. That top wasn't tested for a second unstable direction, so a lower way may lie beside it. The polarisation is half the charge that a reversal moves along c, by Berry phases. Those phases, and the images' and the reversed state's energies, are at (¼, ¼, ¼). The steepest slope is the field along c at which the band's own path would run downhill throughout. Nothing is relaxed in a field, so it only estimates the intrinsic coercive field. Real films switch by nuclei and moving walls, at lower fields. The free path holds no atoms, and its barrier depends on the cell's size. It was searched with PET-MAD, on which its way between the saddles rests. The other methods have only the saddle that is highest in the main one.", "known_errors": ["The checks against measurements give mean differences, for r²SCAN+rVV10 unless another method is named. Our marks were set beforehand. A value's is in brackets, and changes between compositions or stresses have to be within 50% of their size, with 80% going the right way.", "The polarisation, against the remanent one of AlScN, AlBN, AlYN, AlGdN, GaScN and ZnMgO films: 7% off on 15 values (mark 10%); the changes are 37% off; 6 of 6 go the right way. This met our marks.", "The steepest slope of a uniform reversal's energy against its polarisation, in stress-free cells, against alloy films' coercive fields: 4.0 times as large on 9 values (mark 50%). This missed our marks. In clamped AlScN it's 6 times. Films switch by nuclei and moving walls.", "That slope's relative changes, against those of coercive fields: the changes are 39% off; 12 of 14 go the right way. This met our marks.", "Barriers have no measured values. Other dopants weren't checked, nor the effects of vacancies.", "VASP's r²SCAN+rVV10 differs by 1% on 6 barriers (of 228 meV per formula unit on average).", "In undoped crystals, on 24 barriers (of 409 meV per formula unit on average), the differences from the RPA are 3% for r²SCAN+rVV10, 4% for r²SCAN, 8% for PBEsol, 4% for LDA and 2% for HSE06.", "The free path is searched twice, the second time harder, and the lower sound one is kept. ", "Our DFT code warns that the Berry phases' mesh is coarse, but 2×2×4 k-points changed 7 polarisations by 0.2% at most.", "Another quasi-random arrangement of the dopants changed 12 uniform barriers by 4% on average, and 19 meV per formula unit at most."], "starting_state": {"r²SCAN+rVV10": {"a_A": 3.176, "c_A": 5.037, "c_over_a": 1.586, "mean_u": 0.3885, "least_and_most_buckling_of_a_column_A": [0.14, 0.78], "volume_per_cation_site_A3": 22.0, "by_element": {"Ga": {"coordination": 3.9, "bond_A": 1.948, "bader_charge_e": 1.63}, "B": {"coordination": 3.7, "bond_A": 1.611, "bader_charge_e": 2.21}, "Sc": {"coordination": 4.0, "bond_A": 2.07, "bader_charge_e": 1.88}, "N": {"coordination": 3.1, "bond_A": 1.834, "bader_charge_e": -1.79}}}, "gap_eV": {"r²SCAN+rVV10": 2.57, "HSE06": 3.4}}, "uniform_reversal": {"by the layered hexagonal structure": {"motion": "Each buckled layer flattens, and buckles the other way.", "barrier_meV_per_formula_unit": {"r²SCAN+rVV10": 236.1, "r²SCAN": 232.4, "PBEsol": 237.2, "LDA": 249.3, "HSE06": 236.2}, "polarisation_uC_per_cm2": {"r²SCAN+rVV10": 123.3, "r²SCAN": 123.2, "PBEsol": 123.6, "LDA": 125.7}, "steepest_slope_as_a_field_there_and_back_MV_per_cm": {"r²SCAN+rVV10": [25.9, 25.3], "r²SCAN": [24.6, 25.1], "PBEsol": [27.6, 24.6], "LDA": [29.0, 25.9]}, "reversed_state's_energy_meV_per_formula_unit": {"r²SCAN+rVV10": -15.1, "r²SCAN": -14.5, "PBEsol": -12.5, "LDA": -13.3}, "r²SCAN+rVV10": {"anions'_mean_travel_against_the_cations_A": 1.126, "effective_charge_of_an_anion_over_that_travel_e": -3.01, "images": {"charge_switched_uC_per_cm2": [0.0, 4.1, 11.9, 30.2, 57.6, 90.4, 123.6, 154.8, 184.7, 212.6, 233.2, 242.6, 246.7], "energy_meV_per_formula_unit": [0.0, 9.4, 37.4, 97.1, 169.0, 217.7, 235.8, 223.2, 175.9, 92.4, 22.8, -7.3, -15.1], "largest_force_left_eV_per_A": 0.07}}, "top": {"r²SCAN+rVV10": {"a_A": 3.265, "c_A": 4.866, "c_over_a": 1.49, "mean_u": 0.5019, "least_and_most_buckling_of_a_column_A": [-0.29, 0.04], "volume_per_cation_site_A3": 22.46, "by_element": {"Ga": {"coordination": 3.5, "bond_A": 1.932, "bader_charge_e": 1.66}, "B": {"coordination": 2.7, "bond_A": 1.478, "bader_charge_e": 2.24}, "Sc": {"coordination": 4.2, "bond_A": 2.092, "bader_charge_e": 1.89}, "N": {"coordination": 2.5, "bond_A": 1.757, "bader_charge_e": -1.81}}}, "gap_eV": {"r²SCAN+rVV10": 2.2, "HSE06": 3.01}}}}, "lowest_free_path_found": {"search": "PET-MAD relaxed 10 paths, towards 1 reversed state. The one that was kept, by its r²SCAN+rVV10 top, began as the route by the layered hexagonal structure, taken by single columns. It has 18 high summits in PET-MAD, of which r²SCAN+rVV10 refined 2.", "barrier_meV_per_formula_unit": {"r²SCAN+rVV10": 36.1, "r²SCAN": 30.3, "PBEsol": 40.9, "LDA": 43.3, "HSE06": 27.9}, "PET-MAD": {"deepest_well_on_the_way_under_both_polar_states_meV_per_formula_unit": 24}, "r²SCAN+rVV10": {"barrier_eV_per_cell": 1.73, "barrier_over_the_lowest_uniform_one": 0.15, "columns_at_the_top": {"under a fifth of the way": 10, "on their way": 1, "over four fifths of the way": 13}}, "top": {"r²SCAN+rVV10": {"a_A": 3.224, "c_A": 5.007, "c_over_a": 1.553, "mean_u": 0.5196, "least_and_most_buckling_of_a_column_A": [-0.82, 0.79], "volume_per_cation_site_A3": 22.53, "by_element": {"Ga": {"coordination": 3.9, "bond_A": 1.952, "bader_charge_e": 1.65}, "B": {"coordination": 3.3, "bond_A": 1.546, "bader_charge_e": 2.25}, "Sc": {"coordination": 4.1, "bond_A": 2.088, "bader_charge_e": 1.89}, "N": {"coordination": 2.9, "bond_A": 1.81, "bader_charge_e": -1.81}}}, "gap_eV": {"r²SCAN+rVV10": 2.71, "HSE06": 3.55}}}, "changes": {"from": "GaN with Sc on 25% of the cation sites, stress-free", "the barrier to uniform reversal by the layered hexagonal structure, in meV per formula unit": {"r²SCAN+rVV10": -32.1, "r²SCAN": -46.4, "PBEsol": -11.1, "LDA": -2.8, "HSE06": -39.9, "methods_agree_on_the_sign": "yes"}, "the barrier on the lowest free path found, in meV per formula unit": {"r²SCAN+rVV10": -59.3, "r²SCAN": -60.4, "PBEsol": -47.8, "LDA": -51.1, "HSE06": -60.2, "methods_agree_on_the_sign": "yes"}, "the polarisation that reverses by the layered hexagonal structure, in μC/cm²": {"r²SCAN+rVV10": 1.9, "r²SCAN": 2.1, "PBEsol": 2.1, "LDA": 2.0, "methods_agree_on_the_sign": "yes"}}, "r²SCAN+rVV10_structure_at_the_top_by_the_layered_hexagonal_structure": {"cell_A": [[9.795, 0.0, 0.0], [0.0, 11.31, 0.0], [0.0, 0.0, 9.731]], "fractional_positions": {"Ga": "0.9873 0.0022 0.9687; 0.1595 0.2603 0.9715; 0.0011 0.1620 0.2053; 0.1594 0.4210 0.2163; 0.0013 0.0171 0.4743; 0.9969 0.1862 0.7332; 0.9865 0.4953 0.9638; 0.1563 0.9114 0.2197; 0.0023 0.4805 0.4814; 0.1473 0.7463 0.4774; 0.9692 0.6548 0.7048; 0.1552 0.9173 0.7208; 0.3232 0.1681 0.2128; 0.4983 0.4063 0.2416; 0.4979 0.2438 0.4892; 0.3372 0.4998 0.9723; 0.5142 0.7290 0.9754; 0.5050 0.9237 0.2234; 0.5319 0.7648 0.4676; 0.5139 0.9229 0.7170; 0.8265 0.2660 0.9862; 0.6667 0.1570 0.2048; 0.8385 0.2399 0.4542; 0.6793 0.1764 0.7429; 0.8344 0.7385 0.0150; 0.8352 0.9119 0.2673; 0.6847 0.4932 0.4831; 0.8299 0.9257 0.6797", "B": "0.1554 0.2528 0.4671; 0.1405 0.4172 0.7250; 0.0129 0.6680 0.2070; 0.6716 0.0161 0.4738; 0.8453 0.4093 0.7119; 0.6719 0.5073 0.9748; 0.8504 0.6883 0.4309; 0.6804 0.7285 0.7061", "Sc": "0.1522 0.7469 0.9605; 0.3358 0.9954 0.9636; 0.5031 0.2644 0.9671; 0.3324 0.0034 0.4754; 0.3175 0.1825 0.7255; 0.5317 0.4327 0.7198; 0.3283 0.6672 0.2397; 0.3187 0.4830 0.4793; 0.3242 0.6661 0.7091; 0.6792 0.9870 0.9689; 0.8380 0.4238 0.2293; 0.6734 0.6600 0.2345", "N": "0.9971 0.0002 0.2353; 0.1607 0.2494 0.1885; 0.0271 0.1833 0.4760; 0.1520 0.3807 0.4418; 0.9972 0.0143 0.7067; 0.1491 0.2905 0.7503; 0.9875 0.1721 0.9625; 0.1627 0.4281 0.0019; 0.0099 0.5380 0.2296; 0.1395 0.7416 0.2116; 0.9766 0.6563 0.5008; 0.1525 0.9106 0.4678; 0.9931 0.4736 0.7172; 0.1401 0.7486 0.7261; 0.9847 0.6544 0.9698; 0.1535 0.9252 0.9710; 0.3301 0.9987 0.2240; 0.4964 0.2415 0.2187; 0.2966 0.1872 0.4857; 0.5080 0.4119 0.4998; 0.3334 0.9908 0.7126; 0.5082 0.2532 0.7347; 0.3248 0.1732 0.9519; 0.5338 0.4467 0.9558; 0.3361 0.4895 0.2392; 0.5040 0.7617 0.2514; 0.3306 0.6763 0.4791; 0.5418 0.9413 0.4805; 0.2671 0.4921 0.7059; 0.5416 0.7438 0.6890; 0.3415 0.6635 0.9616; 0.5038 0.8900 0.9577; 0.6745 0.9911 0.1979; 0.8333 0.2396 0.2212; 0.6643 0.1483 0.4715; 0.8417 0.4038 0.4456; 0.6767 0.0096 0.7447; 0.8363 0.2772 0.7206; 0.6734 0.1710 0.9752; 0.8029 0.4346 0.9968; 0.6522 0.4906 0.2670; 0.8755 0.7348 0.2403; 0.7111 0.6687 0.4503; 0.8106 0.9580 0.4702; 0.7260 0.4829 0.6991; 0.8121 0.7575 0.7066; 0.6738 0.6382 0.9980; 0.8474 0.8952 0.9742"}}, "run_times": ["one route's r²SCAN+rVV10 relaxations and elastic bands in our DFT code, with starts and steps from PET-MAD (96 atoms): 936 s on 8 vCPUs (AMD EPYC).", "a search for paths with PET-MAD, and its r²SCAN+rVV10 saddles in our DFT code, 2 runs (96 atoms): 2,429 to 6,393 s each on 16 vCPUs (AMD EPYC, Intel Xeon).", "r²SCAN+rVV10 single points in our DFT code, with a search for lower electronic states and Bader charges (96 atoms): 486 s on 16 vCPUs (AMD EPYC).", "the phases, bands and saddle relaxed again in r²SCAN, in our DFT code, with steps from PET-MAD (96 atoms): 706 s on 8 vCPUs (AMD EPYC).", "r²SCAN single points in our DFT code, with a search for lower electronic states (96 atoms): 322 s on 16 vCPUs (Intel Xeon).", "the phases, bands and saddle relaxed again in PBEsol, in our DFT code, with steps from PET-MAD (96 atoms): 612 s on 8 vCPUs (AMD EPYC).", "PBEsol single points in our DFT code, with a search for lower electronic states (96 atoms): 67 s on 16 vCPUs (AMD EPYC).", "the phases, bands and saddle relaxed again in LDA, in our DFT code, with steps from PET-MAD (96 atoms): 781 s on 8 vCPUs (AMD EPYC).", "LDA single points in our DFT code, with a search for lower electronic states (96 atoms): 60 s on 16 vCPUs (AMD EPYC).", "HSE06 single points in our DFT code, with a search for lower electronic states (96 atoms): 44 s on one H200.", "r²SCAN+rVV10 single points in our DFT code, with a search for lower electronic states and Berry phases (96 atoms): 347 s on 16 vCPUs (AMD EPYC).", "r²SCAN single points in our DFT code, with a search for lower electronic states and Berry phases (96 atoms): 306 s on 16 vCPUs (AMD EPYC).", "PBEsol single points in our DFT code, with a search for lower electronic states and Berry phases (96 atoms): 93 s on 16 vCPUs (AMD EPYC).", "LDA single points in our DFT code, with a search for lower electronic states and Berry phases (96 atoms): 98 s on 16 vCPUs (AMD EPYC)."]}